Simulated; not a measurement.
{"material": "HfO2 with Y on 6.25% of the cation sites and compensating vacancies on 1.56% of the O sites, as a (111) film at +1% biaxial strain", "series": ["Fluorite oxides with 2 Y on cation sites and 1 anion vacancy, in a cell of 32 formula units, as a (111) film at +1% strain: the host changes", "HfO2 with 2 X on cation sites and 1 anion vacancy, in a cell of 32 formula units, as a (111) film at +1% strain: the element X changes", "HfO2 with 2 Y on cation sites and 1 anion vacancy, in a cell of 32 formula units, as a (111) film: the strain changes"], "method": "Plane-wave PAW DFT in our DFT code, with static nuclei, in a neutral periodic cell of 32 formula units, Hf30Y2O63. Structures were searched with the learned potential PET-MAD, which also proposed the steps, and relaxed on r²SCAN+rVV10's forces at the k-point (¼, ¼, ¼). Values in r²SCAN, PBEsol and LDA are each relaxed again in that functional, on its own lattice, and HSE06's are single points on the r²SCAN+rVV10 structures. Energies, gaps and charges are taken on four k-points that include Γ, after a search for lower electronic states, which also tries spin in the main method, and in the others if the gap is narrow. A gap is between the last filled and the first empty level there, a defect's included. The smooth cutoff is centred at 570 eV, or 510 eV in HSE06. The film is a bulk cell with no surfaces, whose plane is held at this strain from the same composition's stress-free polar phase (positive is tensile). It can stretch and shear out of that plane. The polar phase's long axis is a, its polar and spacer layers alternate along b, and its polar axis is c. Space groups are those of the pure oxides. The starting state was tested for a plateau by relaxing its atoms further, towards 0.001 eV/Å, and then its cell if they moved, and any fall of over 0.5 meV per formula unit was kept. The reversed states and any minimum on a route weren't tested so. The cations are in one fixed quasi-random arrangement. Coordinations are Hoppe's effective ones, with their weighted bond lengths. The dopants' and vacancies' sites aren't searched again in the reversed state, so it can differ in energy. Uniform reversal is a climbing elastic band on which the rows of anions along c are held in step, as is the ions' net shift along a and b. The atoms are otherwise free. A barrier is its top over the starting state. That top wasn't tested for a second unstable direction, so a lower way may lie beside it. The polarisation is half the charge that a reversal moves along c, by Berry phases. Those phases, and the images' and the reversed state's energies, are at (¼, ¼, ¼). The steepest slope is the field along c at which the band's own path would run downhill throughout. Nothing is relaxed in a field, so it only estimates the intrinsic coercive field. Real films switch by nuclei and moving walls, at lower fields. The free path holds no atoms, and its barrier depends on the cell's size. It was searched with PET-MAD, on which its way between the saddles rests. The other methods have only the saddle that is highest in the main one.", "known_errors": ["The checks against measurements give mean differences, for r²SCAN+rVV10 unless another method is named. Our marks were set beforehand. A value's is in brackets, and changes between compositions or stresses have to be within 50% of their size, with 80% going the right way.", "The polarisation by the tetragonal route, against spontaneous ones inferred from Y-doped HfO2 films: 12% off on 3 values (mark 20%). This met our marks.", "That polarisation, against √3 times the remanent one of (111) HfO2 films with Ce, Y or Zr: 2.1 times as large on 5 values (mark 20%); the changes are 46% off; 2 of 2 go the right way. This missed our marks. A remanent value counts only the part of a film that is polar and switches.", "The steepest slope of a uniform reversal's energy against its polarisation, on the route where it's least, against the coercive fields along c of (111) HfO2 films with Ce, Y or Zr: 7.7 times as large on 5 values (mark 50%). This missed our marks. Films switch by nuclei and moving walls.", "Barriers have no measured values. Other dopants weren't checked, nor the effects of vacancies or strain.", "VASP's r²SCAN+rVV10 differs by 4% on 22 barriers (of 74 meV per formula unit on average).", "In undoped crystals, on 24 barriers (of 106 meV per formula unit on average), the differences from the RPA are 5% for r²SCAN+rVV10, 7% for r²SCAN, 5% for PBEsol, 9% for LDA and 12% for HSE06.", "The free path is searched twice, the second time harder, and the lower sound one is kept. ", "Our DFT code warns that the Berry phases' mesh is coarse, but 2×2×4 k-points changed 15 polarisations by 0.3% at most.", "Another quasi-random arrangement of the dopants changed 48 uniform barriers by 11% on average, and 37 meV per formula unit at most."], "doubts": ["Some of these results are doubtful; see the notes after them."], "starting_state": {"r²SCAN+rVV10": {"a_b_c_A": [5.263, 5.056, 5.093], "angles_deg": [90.7, 90.7, 90.7], "volume_per_cation_site_A3": 33.88, "by_element": {"Y": {"coordination": 6.4, "bond_A": 2.263, "bader_charge_e": 2.24}, "Hf": {"coordination": 6.6, "bond_A": 2.135, "bader_charge_e": 2.73}, "O": {"coordination": 3.4, "bond_A": 2.139, "bader_charge_e": -1.37}}, "mean_anion_shifts_from_fluorite_A": {"tetragonal_along_a": 0.345, "polar_along_c": 0.262, "antipolar_along_c": 0.264}, "mean_stress_in_the_plane_GPa": 3.8}, "gap_eV": {"r²SCAN+rVV10": 3.86, "HSE06": 4.98}}, "uniform_reversal": {"by the tetragonal structure": {"motion": "The threefold oxygens go back through their fluorite sites, and the same layers end polar.", "barrier_meV_per_formula_unit": {"r²SCAN+rVV10": 60.4, "r²SCAN": 69.5, "PBEsol": 55.6, "LDA": 54.8, "HSE06": 58.7}, "polarisation_uC_per_cm2": {"r²SCAN+rVV10": 46.8, "r²SCAN": 45.0, "PBEsol": 47.4, "LDA": 49.7}, "steepest_slope_as_a_field_there_and_back_MV_per_cm": {"r²SCAN+rVV10": [14.4, 12.4], "r²SCAN": [14.3, 15.5], "PBEsol": [14.1, 12.2], "LDA": [13.9, 11.6]}, "reversed_state's_energy_meV_per_formula_unit": {"r²SCAN+rVV10": 16.0, "r²SCAN": 15.6, "PBEsol": 14.1, "LDA": 14.5}, "r²SCAN+rVV10": {"tetragonal_minimum": "a distorted one, in which only 57% of the Hf and Zr that could have eight bonds keep them", "polarisation_normal_to_the_film_uC_per_cm2": 26.9, "anions'_mean_travel_against_the_cations_A": 0.518, "effective_charge_of_an_anion_over_that_travel_e": -1.94, "images": {"charge_switched_uC_per_cm2": [0.0, 5.9, 12.5, 20.8, 30.0, 39.3, 47.3, 56.3, 66.8, 73.4, 80.0, 87.1, 93.6], "energy_meV_per_formula_unit": [0.0, 9.1, 28.9, 46.4, 51.6, 47.9, 43.9, 51.7, 60.2, 55.8, 42.8, 24.7, 16.0], "largest_force_left_eV_per_A": 0.06}}, "top": {"r²SCAN+rVV10": {"a_b_c_A": [5.226, 5.082, 5.076], "angles_deg": [90.6, 91.3, 90.8], "volume_per_cation_site_A3": 33.69, "by_element": {"Y": {"coordination": 6.7, "bond_A": 2.267, "bader_charge_e": 2.25}, "Hf": {"coordination": 6.3, "bond_A": 2.126, "bader_charge_e": 2.73}, "O": {"coordination": 3.2, "bond_A": 2.133, "bader_charge_e": -1.37}}, "mean_anion_shifts_from_fluorite_A": {"tetragonal_along_a": 0.289, "polar_along_c": -0.101, "antipolar_along_c": -0.07}}, "gap_eV": {"r²SCAN+rVV10": 4.35, "HSE06": 5.47}}}, "with the layers changing roles": {"motion": "The spacer layers turn polar as the polar ones turn into spacers. Halfway is the Pbcn structure, or the tetragonal one where the antipolar shift vanishes.", "barrier_meV_per_formula_unit": {"r²SCAN+rVV10": 88.0, "r²SCAN": 65.5, "PBEsol": 84.5, "HSE06": 59.9}, "HSE06_along_the_band": {"about": "The r²SCAN+rVV10 top is image 7, where the start is 0. HSE06 was run on each inner image whose r²SCAN+rVV10 energy over the start is positive and exceeds 80% of HSE06's at that top, and its highest counts as its top. Its own path wasn't relaxed.", "energy_by_image_meV_per_formula_unit": {"3": 42.8, "4": 51.2, "5": 54.9, "6": 57.4, "7": 59.9, "8": 59.2, "9": 51.5, "10": 37.3}}, "another_way": "In r²SCAN+rVV10 this band keeps an antipolar shift halfway, as the Pbcn structure does. A second band to the same state, begun by the tetragonal structure, has a barrier of 57.2 meV per formula unit. So this route's other values aren't for the lowest way to that state. It's also under the other routes' barriers to reversal.", "polarisation_uC_per_cm2": {"r²SCAN+rVV10": 46.1, "r²SCAN": 44.2, "PBEsol": 46.6, "LDA": 49.1}, "steepest_slope_as_a_field_there_and_back_MV_per_cm": {"r²SCAN+rVV10": [16.7, 13.9], "r²SCAN": [13.9, 12.2], "PBEsol": [16.2, 13.5]}, "reversed_state's_energy_meV_per_formula_unit": {"r²SCAN+rVV10": 14.0, "r²SCAN": 12.7, "PBEsol": 13.7, "LDA": 15.6}, "no_field": "In LDA the band takes another way, or is too irregular for one.", "antipolar_shift_near_halfway_A": {"r²SCAN+rVV10": 0.26, "r²SCAN": 0.3, "PBEsol": 0.26, "LDA": 0.03}, "r²SCAN+rVV10": {"polarisation_normal_to_the_film_uC_per_cm2": 26.5, "anions'_mean_travel_against_the_cations_A": 0.511, "effective_charge_of_an_anion_over_that_travel_e": -1.94, "images": {"charge_switched_uC_per_cm2": [0.0, 7.4, 15.3, 23.1, 30.2, 36.6, 42.3, 47.3, 57.5, 67.4, 76.7, 85.1, 92.2], "energy_meV_per_formula_unit": [0.0, 11.8, 38.8, 62.5, 76.6, 83.8, 87.2, 88.1, 83.1, 69.4, 48.9, 24.8, 14.0], "largest_force_left_eV_per_A": 0.06}}, "top": {"r²SCAN+rVV10": {"a_b_c_A": [5.43, 5.021, 5.157], "angles_deg": [90.3, 88.2, 89.2], "volume_per_cation_site_A3": 35.13, "by_element": {"Y": {"coordination": 6.0, "bond_A": 2.254, "bader_charge_e": 2.25}, "Hf": {"coordination": 5.8, "bond_A": 2.091, "bader_charge_e": 2.73}, "O": {"coordination": 2.9, "bond_A": 2.099, "bader_charge_e": -1.37}}, "mean_anion_shifts_from_fluorite_A": {"tetragonal_along_a": 0.42, "polar_along_c": 0.0, "antipolar_along_c": 0.263}, "mean_stress_in_the_plane_GPa": 1.1}, "gap_eV": {"r²SCAN+rVV10": 4.06, "HSE06": 5.18}}}, "across the cation planes": {"motion": "The threefold oxygens go on through a plane of cations, by the Pbcm structure. That moves charge the opposite way to the other two routes.", "barrier_meV_per_formula_unit": {"r²SCAN+rVV10": 170.2, "r²SCAN": 180.8, "PBEsol": 169.4, "LDA": 169.3, "HSE06": 196.5}, "polarisation_uC_per_cm2": {"r²SCAN+rVV10": 68.6, "r²SCAN": 69.8, "PBEsol": 68.3, "LDA": 68.1}, "steepest_slope_as_a_field_there_and_back_MV_per_cm": {"r²SCAN+rVV10": [19.8, 18.7], "r²SCAN": [20.0, 19.5], "PBEsol": [19.9, 19.1], "LDA": [20.7, 19.7]}, "reversed_state's_energy_meV_per_formula_unit": {"r²SCAN+rVV10": 0.3, "r²SCAN": 0.3, "PBEsol": -0.1, "LDA": -0.2}, "r²SCAN+rVV10": {"polarisation_normal_to_the_film_uC_per_cm2": 39.5, "anions'_mean_travel_against_the_cations_A": 0.726, "effective_charge_of_an_anion_over_that_travel_e": -2.03, "images": {"charge_switched_uC_per_cm2": [0.0, 7.7, 18.3, 31.9, 48.4, 66.2, 86.6, 104.3, 118.8, 129.8, 137.3], "energy_meV_per_formula_unit": [0.0, 10.2, 49.4, 103.1, 150.9, 169.9, 150.1, 102.8, 47.5, 10.4, 0.3], "largest_force_left_eV_per_A": 0.05}}, "top": {"r²SCAN+rVV10": {"a_b_c_A": [5.308, 5.0, 5.025], "angles_deg": [92.1, 90.9, 90.8], "volume_per_cation_site_A3": 33.31, "by_element": {"Y": {"coordination": 6.1, "bond_A": 2.276, "bader_charge_e": 2.24}, "Hf": {"coordination": 6.1, "bond_A": 2.119, "bader_charge_e": 2.71}, "O": {"coordination": 3.1, "bond_A": 2.113, "bader_charge_e": -1.36}}, "mean_anion_shifts_from_fluorite_A": {"tetragonal_along_a": 0.349, "polar_along_c": 0.605, "antipolar_along_c": 0.604}, "mean_stress_in_the_plane_GPa": 4.5}, "gap_eV": {"r²SCAN+rVV10": 3.87, "HSE06": 4.9}}}}, "easiest_uniform_route": {"r²SCAN+rVV10": "with the layers changing roles", "r²SCAN": "with the layers changing roles", "note": "r²SCAN+rVV10 counts the second band with the layers changing roles. The other methods have only the first bands."}, "lowest_free_path_found": {"search": "PET-MAD relaxed 14 paths, towards 3 reversed states. The one that was kept, by its r²SCAN+rVV10 top, began as the route with the layers changing roles, taken as a moving front. It has 1 high summit in PET-MAD, of which r²SCAN+rVV10 refined 1. No path began from the second, lower band with the layers changing roles, which might have led to a lower one.", "barrier_meV_per_formula_unit": {"r²SCAN+rVV10": 42.0, "HSE06": 39.5}, "r²SCAN+rVV10": {"barrier_eV_per_cell": 1.34, "barrier_over_the_lowest_uniform_one": 0.73, "rows_of_oxygen_at_the_top": {"under a fifth of the way": 6, "on their way": 5, "over four fifths of the way": 5}}, "top": {"r²SCAN+rVV10": {"a_b_c_A": [5.206, 5.088, 5.079], "angles_deg": [90.5, 91.5, 91.0], "volume_per_cation_site_A3": 33.61, "by_element": {"Y": {"coordination": 6.7, "bond_A": 2.282, "bader_charge_e": 2.25}, "Hf": {"coordination": 6.4, "bond_A": 2.124, "bader_charge_e": 2.73}, "O": {"coordination": 3.3, "bond_A": 2.132, "bader_charge_e": -1.37}}, "mean_anion_shifts_from_fluorite_A": {"tetragonal_along_a": 0.29, "polar_along_c": 0.022, "antipolar_along_c": 0.073}, "mean_stress_in_the_plane_GPa": -0.2}, "gap_eV": {"r²SCAN+rVV10": 4.4, "HSE06": 5.51}}}, "changes": {"from": "HfO2 with Y on 6.25% of the cation sites and compensating vacancies on 1.56% of the O sites, as a (111) film at 0% biaxial strain", "the barrier to uniform reversal by the tetragonal structure, in meV per formula unit": {"r²SCAN+rVV10": -8.5, "r²SCAN": 0.3, "PBEsol": -8.2, "LDA": -6.1, "HSE06": -6.2, "methods_agree_on_the_sign": "too close to tell"}, "the barrier to uniform reversal with the layers changing roles, in meV per formula unit": "Not compared, as the two cases' bands pass by different structures halfway.", "the barrier to uniform reversal across the cation planes, in meV per formula unit": {"r²SCAN+rVV10": 5.1, "r²SCAN": 4.6, "PBEsol": 4.3, "LDA": 5.3, "HSE06": 5.1, "methods_agree_on_the_sign": "yes"}, "the barrier on the lowest free path found, in meV per formula unit": {"methods_agree_on_the_sign": "too close to tell among these, but there is no value in r²SCAN, PBEsol and LDA", "note": "The two paths lead to different reversed states, by different routes, which the methods can rank differently."}, "the polarisation that reverses by the tetragonal structure, in μC/cm²": {"r²SCAN+rVV10": -2.2, "r²SCAN": -2.4, "PBEsol": -2.2, "LDA": -2.0, "methods_agree_on_the_sign": "yes"}, "the polarisation that reverses across the cation planes, in μC/cm²": {"r²SCAN+rVV10": 1.1, "r²SCAN": 1.3, "PBEsol": 1.2, "LDA": 1.1, "methods_agree_on_the_sign": "yes"}}, "r²SCAN+rVV10_structure_at_the_top_by_the_tetragonal_structure": {"cell_A": [[10.451, -0.006, -0.095], [-0.143, 10.163, -0.095], [-0.143, -0.006, 10.151]], "fractional_positions": {"Y": "0.9943 0.0040 0.0250; 0.2517 0.5084 0.2800", "Hf": "0.0001 0.9995 0.5260; 0.0155 0.2458 0.2755; 0.9992 0.2560 0.7713; 0.9892 0.5089 0.0259; 0.9928 0.4985 0.5213; 0.0082 0.7485 0.2745; 0.0008 0.7463 0.7741; 0.2523 0.9981 0.2749; 0.2569 0.9954 0.7691; 0.2302 0.2408 0.0082; 0.2441 0.2450 0.5290; 0.2558 0.5095 0.7820; 0.2388 0.7511 0.0271; 0.2417 0.7381 0.5294; 0.4878 0.0167 0.0267; 0.4914 0.0068 0.5250; 0.5121 0.2462 0.2852; 0.4923 0.2606 0.7843; 0.5105 0.5195 0.0192; 0.4974 0.5074 0.5269; 0.5138 0.7497 0.2715; 0.5061 0.7607 0.7677; 0.7584 0.0062 0.2723; 0.7585 0.9982 0.7644; 0.7455 0.2449 0.0192; 0.7480 0.2371 0.5260; 0.7500 0.4978 0.2721; 0.7502 0.4978 0.7705; 0.7474 0.7567 0.0154; 0.7480 0.7425 0.5172", "O": "0.1481 0.1266 0.1508; 0.1048 0.1088 0.3935; 0.1509 0.1098 0.6416; 0.1050 0.1302 0.8905; 0.1045 0.3701 0.1280; 0.1589 0.3528 0.3864; 0.0849 0.3529 0.6215; 0.1502 0.3698 0.8732; 0.1393 0.6255 0.1414; 0.1029 0.6186 0.4007; 0.1462 0.6074 0.6474; 0.1011 0.6202 0.8950; 0.1027 0.8681 0.1492; 0.1694 0.8609 0.3904; 0.0941 0.8585 0.6362; 0.1569 0.8663 0.8843; 0.3914 0.1643 0.1434; 0.3558 0.1315 0.4043; 0.4002 0.1278 0.6559; 0.3473 0.1286 0.8974; 0.4122 0.3852 0.3841; 0.3418 0.3767 0.6530; 0.3918 0.3809 0.9208; 0.3977 0.6228 0.1479; 0.3656 0.6458 0.4088; 0.3968 0.6236 0.6559; 0.3549 0.6393 0.9017; 0.3373 0.9042 0.1159; 0.4223 0.9009 0.3596; 0.3462 0.8818 0.6251; 0.4138 0.8973 0.8701; 0.6416 0.1229 0.1469; 0.6098 0.1100 0.3969; 0.6475 0.1126 0.6426; 0.5955 0.1327 0.8985; 0.5743 0.3810 0.1499; 0.6656 0.3575 0.3886; 0.5899 0.3658 0.6428; 0.6455 0.3808 0.8956; 0.6527 0.6264 0.1420; 0.6050 0.6103 0.3918; 0.6495 0.6159 0.6399; 0.6039 0.6297 0.8881; 0.5830 0.8637 0.1163; 0.6712 0.8522 0.3657; 0.5921 0.8583 0.6154; 0.6578 0.8698 0.8702; 0.8873 0.1492 0.1469; 0.8590 0.1316 0.3978; 0.8996 0.1265 0.6438; 0.8454 0.1332 0.8881; 0.8328 0.3993 0.1221; 0.9117 0.3875 0.3722; 0.8423 0.3795 0.6360; 0.9007 0.3814 0.8851; 0.8981 0.6434 0.1387; 0.8538 0.6290 0.3908; 0.8970 0.6283 0.6406; 0.8503 0.6254 0.8926; 0.8364 0.8910 0.1337; 0.9158 0.8862 0.3805; 0.8449 0.8824 0.6274; 0.8983 0.8725 0.8792"}}, "notes_on_the_results": {"doubts": ["In LDA the band with the layers changing roles settled on another way than in r²SCAN+rVV10, so its top (51.8 meV per formula unit) isn't counted as this route's barrier.", "r²SCAN+rVV10 found no saddle near the free path's top, which was only relaxed across PET-MAD's path, and wasn't relaxed in other functionals.", "The free path's top lies at 1.90 eV a cell in PET-MAD and 1.34 in r²SCAN+rVV10, where an atom has moved 0.84 Å from the path. So the search is a poor guide here, and it wasn't tested that this saddle still joins the two states."]}, "run_times": ["tighter r²SCAN+rVV10 relaxations of the phases in our DFT code, 6 runs (95 atoms): 78 to 303 s each on 8 vCPUs (AMD EPYC 9755, Intel Xeon, Intel Xeon 6975P-C, Intel Xeon Platinum 8488C).", "one route's r²SCAN+rVV10 relaxations and elastic bands in our DFT code, with starts and steps from PET-MAD, 5 runs (95 atoms): 733 to 1,324 s each on 8 vCPUs (AMD EPYC 9755).", "a search for paths with PET-MAD, and its r²SCAN+rVV10 saddles in our DFT code, 2 runs (95 atoms): 850 to 1,611 s each on 16 vCPUs (Intel Xeon 6975P-C).", "r²SCAN+rVV10 single points in our DFT code, with a search for lower electronic states and Bader charges (95 atoms): 2,588 s on 8 vCPUs (AMD EPYC 9755).", "the phases, bands and saddle relaxed again in r²SCAN, in our DFT code, with steps from PET-MAD (95 atoms): 2,057 s on 8 vCPUs (AMD EPYC 9755).", "tighter r²SCAN relaxations of the phases in our DFT code (95 atoms): 360 s on 8 vCPUs (AMD EPYC 9755).", "r²SCAN single points in our DFT code, with a search for lower electronic states (95 atoms): 898 s on 8 vCPUs (AMD EPYC 9755).", "the phases, bands and saddle relaxed again in PBEsol, in our DFT code, with steps from PET-MAD (95 atoms): 1,807 s on 8 vCPUs (AMD EPYC 9755).", "tighter PBEsol relaxations of the phases in our DFT code (95 atoms): 225 s on 8 vCPUs (AMD EPYC 9755).", "PBEsol single points in our DFT code, with a search for lower electronic states (95 atoms): 196 s on 8 vCPUs (AMD EPYC 9755).", "the phases, bands and saddle relaxed again in LDA, in our DFT code, with steps from PET-MAD (95 atoms): 2,184 s on 8 vCPUs (AMD EPYC 9755).", "tighter LDA relaxations of the phases in our DFT code (95 atoms): 184 s on 8 vCPUs (AMD EPYC 9755).", "LDA single points in our DFT code, with a search for lower electronic states (95 atoms): 209 s on 8 vCPUs (AMD EPYC 9755).", "HSE06 single points in our DFT code, with a search for lower electronic states, 2 runs (95 atoms): 74 to 78 s each on one H100.", "r²SCAN+rVV10 single points in our DFT code, with a search for lower electronic states and Berry phases (95 atoms): 2,608 s on 8 vCPUs (AMD EPYC 9755).", "r²SCAN single points in our DFT code, with a search for lower electronic states and Berry phases (95 atoms): 3,245 s on 8 vCPUs (AMD EPYC 9755).", "PBEsol single points in our DFT code, with a search for lower electronic states and Berry phases (95 atoms): 715 s on 8 vCPUs (AMD EPYC 9755).", "LDA single points in our DFT code, with a search for lower electronic states and Berry phases (95 atoms): 666 s on 8 vCPUs (AMD EPYC 9755).", "r²SCAN+rVV10 single points in our DFT code, with a search for lower electronic states (95 atoms): 267 s on 8 vCPUs (AMD EPYC 9755)."]}